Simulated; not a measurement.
{"formula": "Ti4N3", "space_group": "I4/mmm", "property": "optical response and colour of a metal", "method": {"name": "r²SCAN", "program": "dft", "known_error": "In our tests on 21 metals, its reflectance near 633 nm missed the measured one by 4 percentage points in the median, but by 19 to 28 in copper, TiN and AuAl₂, and in an earlier test by 38 in VN."}, "notes": ["The spectrum is that of independent particles, without local fields or spin–orbit coupling. The free electrons' damping isn't calculated, but taken as 0.1 eV. The transitions between bands are smeared by 0.1 eV, and their lifetimes, which would smooth peaks and dips, are left out.", "A reflectance is a flat surface's at normal incidence, and the colour is that of its mirror reflection in daylight. They and ε are means over polarisations. The film is free-standing and has that mean ε, and the sunlight is AM1.5G. The sphere is far smaller than the wavelength, and a value for a range is a mean over photon energy.", "The lowest plasmon is taken as the first energy at which ε₁ rises through zero with an ε₂ under 2, or under 5 if that zero is sharp. The strongest peak of energy loss can lie far higher. Over 8 eV ε₁ often grazes zero, so the plasmon can be many eV wide, and another zero could have counted. Its energy hasn't been tested against measurement."], "caution": "The crystal's structure or ground state is in some doubt; see the notes after the results.", "values": {"unscreened_plasma_energy_of_free_electrons_eV": 3.9, "least_unscreened_plasma_energy_over_polarisations_eV": 3.48, "polarisation_of_plasmon_and_onset": "across c", "lowest_plasmon_eV": 12.57, "interband_onset_eV": null, "reflectance_percent": {"450 nm": 57, "550 nm": 57, "633 nm": 57, "650 nm": 59}, "permittivity_at_633_nm": {"ε1": -5.0, "ε2": 17}, "interband_ε2": {"0.5 eV": 64, "0.75 eV": 55, "1 eV": 40, "1.25 eV": 27, "1.5 eV": 29, "2 eV": 17, "3 eV": 9.0, "5 eV": 8.7}, "plasmonic_quality_−ε1/ε2_at_633_nm": 0.3, "colour_CIELAB": {"L*": 80, "a*": 0, "b*": 0, "C*": 1}, "sunlight_absorbed_by_an_opaque_piece_percent": 39, "daylight_through_a_10_nm_film_percent": 26, "width_of_hyperbolic_range_eV": 0.0, "absorption_of_a_small_sphere_in_water_um2_per_um3": {"400 to 700 nm": 20, "700 to 1350 nm": 4.9}, "mean_interband_ε2_from_800_to_2500_nm": 41}, "structure": {"cell": {"a": 4.207, "c": 8.501}, "sites": [["Ti", "4c", 0, 0.5, 0], ["Ti", "4e", 0, 0, 0.2351], ["N", "2a", 0, 0, 0], ["N", "4d", 0, 0.5, 0.25]], "relaxed_in": "r²SCAN", "starting_structure": "a calculated one from the Alexandria database"}, "ground_state": {"method": "r²SCAN", "program": "dft", "energy_above_hull_meV_per_atom": 42, "magnetic_order": "none"}, "notes_on_the_results": {"notes": ["The free electrons' plasma energy is 3.90 eV (4.1 across c and 3.5 along c). The plasmon is given for light polarised across c, where the crystal conducts best. That polarisation's ε₁ first rises through zero at 1.40 eV, but with an ε₂ of 24 that is too damped to count as a plasmon. The lowest zero that is sharp, or has little loss, is the plasmon at 12.57 eV. By axis, the lowest plasmons are: none under 8 eV (a zero at 1.40 eV is too damped) across c and 5.37 eV (a zero at 0.51 eV is too damped) along c.", "Up to 8 eV, the mean ε₂ of the transitions between bands has a local peak of 8.9 at 5.0 eV. For light polarised across c, the ε₂ of the transitions between bands is already over 1 at 0.3 eV, the lowest energy that is looked at, so no onset is given. A clear window, in which it stays under 1 just above the plasmon, is looked for only where the plasmon lies under 5 eV.", "At 633 nm, depending on the polarisation, it reflects 55% across c and 61% along c, a contrast of 6 points.", "Between 0.5 and 5 eV, a small sphere of it in water absorbs with its most prominent peak at 3.48 eV, where its cross-section for each volume is 51 μm² per μm³ and ε is −1.4 + 6.1i for the polarisation that absorbs most. The sphere's plasmon needs ε₁ near −3.5 and a small ε₂.", "From 5.06 eV to 5.36 eV, ε₁ is negative for one polarisation and positive for another, and that is the widest of several such stretches. But to count as hyperbolic it has to be larger in size than ε₂ in both, and no such range is 0.05 eV wide. Within that stretch it comes nearest at 5.12 eV, where ε is 1.6 + 9.1i across c and −1.3 + 7.8i along c.", "The remaining notes are on the crystal's structure and ground state.", "Another structure of this formula, one from Alexandria in space group Cmmm, lies 28 meV per atom below the crystal."]}, "run_times": {"this_property": ["r²SCAN single point with independent-particle optics (7 atoms, 800 k-points, 46 empty bands, k·p interpolation between the k-points): 6.9 min on 4 vCPUs (AMD EPYC)."]}}